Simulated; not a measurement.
{"formula": "ScCu2", "space_group": "I4/mmm", "property": "cell", "units": {"volume": "Å³ per atom", "a": "Å", "c": "Å"}, "notes": ["A calculated cell leaves out zero-point and thermal expansion, unless its method names them.", "The starting structure is a calculated one from the Materials Project, with 3 atoms in the primitive cell.", "A method without structure_from relaxed the crystal itself. Its time sums all of its runs on this crystal, with any search of magnetic orders. A method with structure_from starts from that ground state, whose runs its time leaves out, and so does one with relaxed_again_from, which then relaxes the crystal by its own method. Runs on elements and free atoms, which many crystals share, are mostly left out too. Machines differ, so like runs' times can differ severalfold. K-points are counted before symmetry."], "calculated": {"learned potentials": [{"method": "MACE-MPA-0 (a learned potential that was trained on PBE), at its own relaxed structure and not DFT's", "program": "UPET 0.3.1; MACE 0.3.16; ASE 3.30", "calculation": "a look by learned potentials", "values": {"volume": 15.21}, "vCPU_hours": 0.43, "longest_run": "The learned potentials MACE-MPA-0, PET-MAD, PET-OMat and PET-OMATPES, relaxation in each (34 atoms): 37 s on 4 vCPUs (Intel Xeon)", "time_is_shared_with": ["PET-MAD", "PET-OMATPES", "PET-OMat"]}, {"method": "PET-MAD (a learned potential that was trained on r²SCAN), at its own relaxed structure and not DFT's", "program": "UPET 0.3.1; MACE 0.3.16; ASE 3.30", "calculation": "a look by learned potentials", "values": {"volume": 14.92}, "vCPU_hours": 0.43, "longest_run": "The learned potentials MACE-MPA-0, PET-MAD, PET-OMat and PET-OMATPES, relaxation in each (34 atoms): 37 s on 4 vCPUs (Intel Xeon)", "time_is_shared_with": ["PET-OMATPES", "PET-OMat", "MACE-MPA-0"]}, {"method": "PET-OMat (a learned potential that was trained on PBE), at its own relaxed structure and not DFT's", "program": "UPET 0.3.1; MACE 0.3.16; ASE 3.30", "calculation": "a look by learned potentials", "values": {"volume": 15.15}, "vCPU_hours": 0.43, "longest_run": "The learned potentials MACE-MPA-0, PET-MAD, PET-OMat and PET-OMATPES, relaxation in each (34 atoms): 37 s on 4 vCPUs (Intel Xeon)", "time_is_shared_with": ["PET-MAD", "PET-OMATPES", "MACE-MPA-0"]}, {"method": "PET-OMATPES (a learned potential that was trained on r²SCAN), at its own relaxed structure and not DFT's", "program": "UPET 0.3.1; MACE 0.3.16; ASE 3.30", "calculation": "a look by learned potentials", "values": {"volume": 14.87}, "vCPU_hours": 0.43, "longest_run": "The learned potentials MACE-MPA-0, PET-MAD, PET-OMat and PET-OMATPES, relaxation in each (34 atoms): 37 s on 4 vCPUs (Intel Xeon)", "time_is_shared_with": ["PET-MAD", "PET-OMat", "MACE-MPA-0"]}], "the local density approximation": [{"method": "LDA", "program": "our DFT code", "values": {"volume": 13.96, "a": 3.212, "c": 8.117}, "vCPU_hours": 0.061, "longest_run": "Our DFT code, LDA relaxation (3 atoms, 5,400 k-points, 5 steps): 25 s on 4 vCPUs (Intel Xeon)"}], "GGAs": [{"method": "AM05", "program": "VASP 6.6.1", "values": {"volume": 14.57, "a": 3.25, "c": 8.272}}, {"method": "BLYP", "program": "our DFT code", "values": {"volume": 15.98, "a": 3.389, "c": 8.352}, "vCPU_hours": 0.039, "longest_run": "Our DFT code, BLYP relaxation (3 atoms, 4,608 k-points, 5 steps): 11 s on 4 vCPUs (AMD EPYC)"}, {"method": "PBE", "program": "VASP 6.6.1", "values": {"volume": 15.29, "a": 3.31, "c": 8.375}}, {"method": "PBE", "program": "our DFT code", "values": {"volume": 15.27, "a": 3.309, "c": 8.367}, "vCPU_hours": 0.034, "longest_run": "Our DFT code, PBE relaxation (3 atoms, 4,608 k-points, 4 steps): 8 s on 4 vCPUs (AMD EPYC)"}, {"method": "PBEsol", "program": "our DFT code", "values": {"volume": 14.52, "a": 3.251, "c": 8.242}, "vCPU_hours": 0.036, "longest_run": "Our DFT code, PBEsol relaxation (3 atoms, 4,800 k-points, 4 steps): 9 s on 4 vCPUs (AMD EPYC)"}, {"method": "PBEsol", "program": "VASP 6.6.1", "values": {"volume": 14.55, "a": 3.253, "c": 8.247}}, {"method": "revPBE", "program": "our DFT code", "values": {"volume": 15.67, "a": 3.337, "c": 8.443}, "vCPU_hours": 0.037, "longest_run": "Our DFT code, revPBE relaxation (3 atoms, 4,608 k-points, 4 steps): 10 s on 4 vCPUs (AMD EPYC)"}, {"method": "RPBE", "program": "our DFT code", "values": {"volume": 15.83, "a": 3.348, "c": 8.472}, "vCPU_hours": 0.037, "longest_run": "Our DFT code, RPBE relaxation (3 atoms, 4,608 k-points, 4 steps): 10 s on 4 vCPUs (AMD EPYC)"}], "GGAs with dispersion forces": [{"method": "BEEF-vdW", "program": "VASP 6.6.1", "values": {"volume": 15.57, "a": 3.332, "c": 8.411}}, {"method": "optB86b-vdW", "program": "VASP 6.6.1", "values": {"volume": 14.87, "a": 3.284, "c": 8.275}}, {"method": "optB88-vdW", "program": "VASP 6.6.1", "values": {"volume": 15.13, "a": 3.311, "c": 8.278}}, {"method": "PBE+D3", "program": "our DFT code", "values": {"volume": 14.47, "a": 3.246, "c": 8.24}, "vCPU_hours": 0.039, "longest_run": "Our DFT code, PBE+D3 relaxation (3 atoms, 4,800 k-points, 5 steps): 11 s on 4 vCPUs (AMD EPYC)"}, {"method": "rev-vdW-DF2", "program": "VASP 6.6.1", "values": {"volume": 14.94, "a": 3.291, "c": 8.277}}, {"method": "revPBE+D3", "program": "our DFT code", "values": {"volume": 14.12, "a": 3.214, "c": 8.198}, "vCPU_hours": 0.04, "longest_run": "Our DFT code, revPBE+D3 relaxation (3 atoms, 5,400 k-points, 5 steps): 12 s on 4 vCPUs (AMD EPYC)"}, {"method": "rVV10", "program": "VASP 6.6.1", "values": {"volume": 15.38, "a": 3.321, "c": 8.368}}, {"method": "vdW-DF-cx", "program": "VASP 6.6.1", "values": {"volume": 14.67, "a": 3.266, "c": 8.254}}, {"method": "vdW-DF2", "program": "VASP 6.6.1", "values": {"volume": 16.43, "a": 3.422, "c": 8.421}}, {"method": "vdW-DF3-opt2", "program": "VASP 6.6.1", "values": {"volume": 14.87, "a": 3.286, "c": 8.262}}], "meta-GGAs": [{"method": "LAK", "program": "VASP 6.6.1", "values": {"volume": 15.61, "a": 3.312, "c": 8.537}}, {"method": "MS2", "program": "VASP 6.6.1", "values": {"volume": 14.74, "a": 3.258, "c": 8.33}}, {"method": "revTPSS", "program": "VASP 6.6.1", "values": {"volume": 14.57, "a": 3.243, "c": 8.313}}, {"method": "r²SCAN", "program": "our DFT code", "values": {"volume": 14.83, "a": 3.269, "c": 8.327}, "vCPU_hours": 0.056, "longest_run": "Our DFT code, r²SCAN relaxation (3 atoms, 4,800 k-points, 5 steps): 15 s on 4 vCPUs (AMD EPYC 9R45)"}, {"method": "r²SCAN", "program": "VASP 6.6.1", "values": {"volume": 14.83, "a": 3.269, "c": 8.326}}, {"method": "r²SCAN", "program": "ABINIT 10.8.3", "values": {"volume": 14.87, "a": 3.272, "c": 8.335}}, {"method": "r²SCAN+D3", "program": "our DFT code", "values": {"volume": 14.48, "a": 3.241, "c": 8.272}, "vCPU_hours": 0.083, "longest_run": "Our DFT code, r²SCAN+D3 relaxation (3 atoms, 4,800 k-points, 6 steps): 10 s on 16 vCPUs (Intel Xeon)"}, {"method": "r²SCAN+D4", "program": "our DFT code", "values": {"volume": 14.64, "a": 3.254, "c": 8.298}, "vCPU_hours": 0.086, "longest_run": "Our DFT code, r²SCAN+D4 relaxation (3 atoms, 4,800 k-points, 5 steps): 13 s on 16 vCPUs (AMD EPYC)"}, {"method": "r²SCAN+rVV10", "program": "our DFT code", "values": {"volume": 14.66, "a": 3.254, "c": 8.303}, "vCPU_hours": 0.077, "longest_run": "Our DFT code, r²SCAN+rVV10 relaxation (3 atoms, 4,800 k-points, 5 steps): 11 s on 16 vCPUs (AMD EPYC)"}, {"method": "SCAN", "program": "VASP 6.6.1", "values": {"volume": 14.67, "a": 3.262, "c": 8.271}}], "hybrid functionals": [{"method": "B3LYP", "program": "our DFT code", "values": {"volume": 15.71, "a": 3.354, "c": 8.376}, "vCPU_hours": 25, "longest_run": "Our DFT code, B3LYP relaxation (3 atoms, 512 k-points, 6 steps): 94 min on 16 vCPUs (Intel Xeon)"}, {"method": "HSE06", "program": "our DFT code", "values": {"volume": 15.25, "a": 3.299, "c": 8.406}, "vCPU_hours": 8.8, "longest_run": "Our DFT code, HSE06 relaxation (3 atoms, 512 k-points, 5 steps): 33 min on 16 vCPUs (AMD EPYC)"}, {"method": "HSE06+D3", "program": "our DFT code", "values": {"volume": 14.23, "a": 3.221, "c": 8.225}, "vCPU_hours": 0.57, "longest_run": "Our DFT code, HSE06+D3 relaxation (3 atoms, 512 k-points, 4 steps): 1.8 min on 16 vCPUs (AMD EPYC)"}, {"method": "HSEsol", "program": "our DFT code", "values": {"volume": 14.69, "a": 3.26, "c": 8.296}, "vCPU_hours": 0.41, "longest_run": "Our DFT code, HSEsol relaxation (3 atoms, 512 k-points, 4 steps): 79 s on 16 vCPUs (AMD EPYC)"}, {"method": "PBE0", "program": "our DFT code", "values": {"volume": 15.2, "a": 3.296, "c": 8.396}, "vCPU_hours": 0.65, "longest_run": "Our DFT code, PBE0 relaxation (3 atoms, 512 k-points, 5 steps): 2.2 min on 16 vCPUs (Intel Xeon)"}, {"method": "r²SCAN0", "program": "our DFT code", "values": {"volume": 14.95, "a": 3.278, "c": 8.351}, "vCPU_hours": 9.1, "longest_run": "Our DFT code, r²SCAN0 relaxation (3 atoms, 512 k-points, 3 steps): 34 min on 16 vCPUs (AMD EPYC)"}, {"method": "r²SCANh", "program": "our DFT code", "values": {"volume": 14.86, "a": 3.272, "c": 8.331}, "vCPU_hours": 11, "longest_run": "Our DFT code, r²SCANh relaxation (3 atoms, 512 k-points, 3 steps): 41 min on 16 vCPUs (Intel Xeon)"}]}, "without_a_value": [{"methods": ["r²SCAN-L in VASP"], "why": "Our set-up doesn't run it."}, {"methods": ["OFR2 in VASP"], "why": "Our set-up doesn't run it."}]}